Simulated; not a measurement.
{"title": "H₂Se(g) → SeH* + H*, at two bonded surface atoms (bare Ga and bare As) on GaAs(110)", "sort": "dissociative adsorption", "process": "epitaxy on GaAs from the vapour, or its doping, pretreatment or contamination", "equation": "H₂Se(g) → SeH* + H*", "surface": "GaAs(110): unreconstructed, and the face of cleavage rather than the usual one of growth. It is clean. The site is two bonded surface atoms (Ga and As), which are bare. In the equation, * marks a group on the surface.", "molecules": ["hydrogen selenide"], "series": [{"series": "dissociative adsorption, as the reaction changes (crystal: GaAs; face: (110); cover of the other sites: none; at two bonded surface atoms (bare Ga and bare As))", "what_changes": "the reaction", "here": "H₂Se(g) → SeH* + H*"}, {"series": "dissociative adsorption, as the face changes (reaction: H₂Se(g) → SeH* + H*; crystal: GaAs; cover of the other sites: none)", "what_changes": "the face", "here": "(110), at two bonded surface atoms (bare Ga and bare As)"}, {"series": "dissociative adsorption, as the crystal changes (reaction: H₂Se(g) → SeH* + H*; face: (110); cover of the other sites: none; site: two bonded surface atoms)", "what_changes": "the crystal", "here": "GaAs, at two bonded surface atoms (bare Ga and bare As)"}], "method": {"slab": "The slab has 5 atomic layers, and was built at the bulk's r²SCAN+rVV10 lattice constants. Its lowest layer is held, as is the underside's ending of H. The top's reconstruction and cover were chosen, and weren't tested against others. For this record DFT relaxed all but the 24 held atoms of the slab's 72 (Ga₃₀As₃₀H₁₂), in a periodic cell of 11.98 by 11.30 Å at 90° (1.35 nm²) that is 25 Å high.", "dft": "Plane-wave PAW DFT in our DFT code, with a cutoff of 510 eV (around which the plane waves fade out), a 2×2 mesh of k-points shifted from Γ by 0.5 and 0.5 of a step, Gaussian smearing of 0.02 eV and a dipole correction. Each gas is one molecule in a box, at the same cutoff. Structures were converged on r²SCAN+rVV10's own forces, to 0.03 eV/Å unless a doubt says otherwise, by our optimiser, in which a learned potential only chooses the next point. Each energy is then a single point with a search for lower electronic states, magnetic ones included. The values in HSE06-D3(BJ), rev-vdW-DF2, RPBE and ωB97M-V are such single points on r²SCAN+rVV10's structures, and not those methods' own minima or saddles. RPBE has no dispersion term, so can put a state that dispersion binds, as it does a large adsorbed molecule, far too high.", "search": "Paths were searched with the potential PET-MAD (PET-MAD-S 1.6, learned from r²SCAN without spin), with D3(BJ) added. From 2 choices of reacting atoms it relaxed 100 poses with the bonds half made, tried to climb from 16 of them to saddles, and drove the bonds from 10 other starts, and found 11 paths, repeats included. The choices were of these sorts: SeH goes to the Ga atom and H to the As atom; SeH goes to the As atom and H to the Ga atom. 2 of the lowest paths were then tried in DFT. The record gives one that runs downhill from the gas if there is one, and otherwise the lowest, preferring those without side reactions. Each saddle has a negative curvature in DFT, and was followed down on both sides. A lower path, or another reaction altogether, may exist. Any barrier between the gas and the path's start wasn't searched for in DFT.", "zero_point_terms": "They are harmonic, from the vibrations of 9 atoms at and around the reacting bonds, with all the others held. Each is for r²SCAN+rVV10's own states, and needn't suit a method whose value is between others.", "warnings": "The optimiser's points go through the program's interface for dynamics, which can warn of a trajectory's energy whenever the search jumps to an unrelated structure. A real change of electronic state at a given structure shows against its single point, and is then listed as a doubt."}, "known_errors": ["This sort of step missed our check against measurements. Against 3 measured activation energies of hydrides' and HCl's sticking on Si(001) and Ge(001), with zero-point terms added and the lowest of our mechanisms for each, r²SCAN+rVV10 was off by 0.33 eV on average (98% of their mean size), and too low in each. On the same structures the error was 0.26 eV (77%) in HSE06-D3(BJ), 0.21 eV (62%) in rev-vdW-DF2, 0.19 eV (57%) in RPBE. An apparent activation energy of sticking is only a rough measure of the saddle's energy from the gas.", "In 94 random steps of this kind, a second search with two to four times the tries found a path more than 0.1 eV lower, or one with no barrier, in 6, where barriers averaged 1.0 eV. Six slower ones hadn't ended, and neither search can find a mechanism that wasn't among its routes.", "On our structures, mostly of non-metals, VASP's single points repeated 133 of r²SCAN+rVV10's barriers to 0.008 eV on average (1% of their mean size), and 159 reaction energies to 0.012 eV (1%). A finer k-mesh moved such values by under 0.01 eV on average (under 1%), and by 0.17 eV at most.", "Energies are electronic ones, extrapolated to no smearing, with no zero-point, thermal or entropy terms and no spin–orbit coupling. They hold for this slab and coverage, and the slab's size wasn't varied for this case."], "reacting_bonds": {"site_and_mechanism": "SeH goes to the Ga atom and H to the As atom", "bonds_to_form": ["Se73–Ga5", "H74–As2"], "bonds_to_break": ["Se73–H74"]}, "outcome": "One saddle was found on the path.", "values": [{"quantity": "barrier", "definition": "The energy of the saddle less that of the adsorbed complex. The path itself starts 0.06 eV above the latter, and no barrier between those two was calculated.", "eV": {"r²SCAN+rVV10": 0.77, "HSE06-D3(BJ)": 0.84, "rev-vdW-DF2": 0.77, "RPBE": 0.73, "ωB97M-V": 0.95}, "agreement": "The slab's 4 methods with dispersion span 0.18 eV, or 23% of r²SCAN+rVV10's value.", "zero_point_term_to_add_eV": {"r²SCAN+rVV10": -0.07}}, {"quantity": "saddle's energy from the gas", "definition": "The energy of the saddle less that of the reactants apart. It's negative where the saddle lies below the gas's level.", "eV": {"r²SCAN+rVV10": -0.11, "HSE06-D3(BJ)": -0.19, "rev-vdW-DF2": 0.0, "RPBE": 0.49, "ωB97M-V": 0.22}, "agreement": "The slab's 4 methods with dispersion disagree on the sign, and span 0.41 eV, or 373% of r²SCAN+rVV10's value. RPBE, without dispersion, has the opposite sign to r²SCAN+rVV10.", "zero_point_term_to_add_eV": {"r²SCAN+rVV10": -0.02}}, {"quantity": "reverse barrier", "definition": "The energy of the saddle less that of the path's end.", "eV": {"r²SCAN+rVV10": 1.01, "HSE06-D3(BJ)": 1.09, "rev-vdW-DF2": 0.95, "RPBE": 0.96, "ωB97M-V": 1.33}, "agreement": "The slab's 4 methods with dispersion span 0.38 eV, or 38% of r²SCAN+rVV10's value.", "zero_point_term_to_add_eV": {"r²SCAN+rVV10": -0.08}}, {"quantity": "adsorption energy", "definition": "The energy of the adsorbed complex less that of the reactants apart. It's negative where the gas binds, before it reacts. Only places near the reacting sites were searched.", "eV": {"r²SCAN+rVV10": -0.89, "HSE06-D3(BJ)": -1.03, "rev-vdW-DF2": -0.77, "RPBE": -0.24, "ωB97M-V": -0.73}, "agreement": "The slab's 4 methods with dispersion agree on the sign, and span 0.30 eV, or 34% of r²SCAN+rVV10's value. RPBE, without dispersion, has the same sign as r²SCAN+rVV10.", "zero_point_term_to_add_eV": {"r²SCAN+rVV10": 0.05}}, {"quantity": "reaction energy", "definition": "The energy of the path's end less that of the reactants apart. It's negative where the step releases energy. The product is the minimum in which this path ends, and may not be the lowest.", "eV": {"r²SCAN+rVV10": -1.13, "HSE06-D3(BJ)": -1.28, "rev-vdW-DF2": -0.94, "RPBE": -0.47, "ωB97M-V": -1.11}, "agreement": "The slab's 4 methods with dispersion agree on the sign, and span 0.34 eV, or 30% of r²SCAN+rVV10's value. RPBE, without dispersion, has the same sign as r²SCAN+rVV10.", "zero_point_term_to_add_eV": {"r²SCAN+rVV10": 0.06}}], "rate_constants": {"about": "log₁₀ of rates in s⁻¹ over one saddle at one site, by harmonic transition-state theory. Each takes its method's energies, and r²SCAN+rVV10's quantum vibrations of the atoms that the zero-point terms cover, with those under 50 cm⁻¹ raised to that. The spread is that of the methods with dispersion. It isn't the whole error, since tunnelling, other paths, anharmonic motion and the other atoms' entropy are left out. None is given where a barrier is too low for the theory, or from a molecule that the method binds by under 3kT. They haven't been checked against measurements, and aren't rates of growth or etching.", "tables": [{"of": "From the gas over the saddle. It's for a free site and an ideal gas at 1 Torr, and holds while adsorbed molecules mostly desorb again. None is given where they would mostly fill the site.", "rates": [{"celsius": 400, "log10_per_second": {"r²SCAN+rVV10": 2.9, "HSE06-D3(BJ)": 3.5, "rev-vdW-DF2": 2.0, "RPBE": -1.6, "ωB97M-V": 0.5}, "spread_in_decades": 3.0}, {"celsius": 550, "log10_per_second": {"r²SCAN+rVV10": 2.9, "HSE06-D3(BJ)": 3.3, "rev-vdW-DF2": 2.1, "RPBE": -0.8, "ωB97M-V": 0.8}, "spread_in_decades": 2.5}, {"celsius": 700, "log10_per_second": {"r²SCAN+rVV10": 2.8, "HSE06-D3(BJ)": 3.2, "rev-vdW-DF2": 2.2, "RPBE": -0.3, "ωB97M-V": 1.1}, "spread_in_decades": 2.1}]}, {"of": "From the adsorbed complex over the saddle. The molecule can desorb instead, so this doesn't rank gases by how readily they react.", "rates": [{"celsius": 400, "log10_per_second": {"r²SCAN+rVV10": 7.6, "HSE06-D3(BJ)": 7.0, "rev-vdW-DF2": 7.6, "RPBE": 7.8, "ωB97M-V": 6.2}, "spread_in_decades": 1.4}, {"celsius": 550, "log10_per_second": {"r²SCAN+rVV10": 8.6, "HSE06-D3(BJ)": 8.1, "rev-vdW-DF2": 8.6, "RPBE": null, "ωB97M-V": 7.5}, "spread_in_decades": 1.1}, {"celsius": 700, "log10_per_second": {"r²SCAN+rVV10": 9.3, "HSE06-D3(BJ)": 8.9, "rev-vdW-DF2": 9.3, "RPBE": null, "ωB97M-V": 8.4}, "spread_in_decades": 0.9}]}, {"of": "Backwards from the path's end over the saddle.", "rates": [{"celsius": 400, "log10_per_second": {"r²SCAN+rVV10": 5.7, "HSE06-D3(BJ)": 5.1, "rev-vdW-DF2": 6.2, "RPBE": 6.1, "ωB97M-V": 3.3}, "spread_in_decades": 2.9}, {"celsius": 550, "log10_per_second": {"r²SCAN+rVV10": 7.0, "HSE06-D3(BJ)": 6.5, "rev-vdW-DF2": 7.4, "RPBE": 7.3, "ωB97M-V": 5.1}, "spread_in_decades": 2.3}, {"celsius": 700, "log10_per_second": {"r²SCAN+rVV10": 7.9, "HSE06-D3(BJ)": 7.5, "rev-vdW-DF2": 8.3, "RPBE": 8.2, "ωB97M-V": 6.3}, "spread_in_decades": 2.0}]}]}, "states": {"about": "All of these are r²SCAN+rVV10's, unless a key names another method. An atom's number is its place in the cell, and a bonded neighbour is any atom within about 1.3 times the sum of the covalent radii, which at a saddle can be a mere contact. Energies count from the surface before the step, with any arriving gas far away. An imaginary wavenumber is from DFT's curvature along a direction that the optimiser's model gave, so its size is a lower limit. Stiff vibrations are the harmonic ones above 1300 cm⁻¹, of the atoms around the reacting bonds alone. A slab's gap and edges are those of the whole thin slab at its k-points, surface states and underside included, so they aren't the material's own. Those points omit Γ, so they can overstate even the slab's gap, and serve only to compare states. Where a molecule has no bound empty level, its LUMO is a state of its box. The dipole is the whole cell's, and is positive where its positive end is on top.", "in_order": [{"state": "the surface before the step", "is": "a minimum", "bonded_neighbours_Å": {"As2": "Ga5 2.42, Ga4 2.42, Ga14 2.47", "Ga5": "As17 2.41, As2 2.42, As3 2.42"}, "bader_charges_e": {"As2": -0.63, "Ga5": 0.68}, "gap_eV": {"r²SCAN+rVV10": 1.73, "HSE06-D3(BJ)": 2.11}, "band_edges_from_the_vacuum_eV": {"r²SCAN+rVV10": {"highest_filled": -5.48, "lowest_empty": -3.75}, "HSE06-D3(BJ)": {"highest_filled": -5.66, "lowest_empty": -3.54}}, "dipole_e_Å": -0.12}, {"state": "the arriving gas", "is": "a molecule of H₂Se", "lengths_Å": {"Se73–H74": 1.46}, "stiff_vibrations_per_cm": [2427, 2441], "bonded_neighbours_Å": {"Se73": "H75 1.46, H74 1.46", "H74": "Se73 1.46"}, "bader_charges_e": {"Se73": 0.15, "H74": -0.08}, "homo_lumo_gap_eV": {"r²SCAN+rVV10": 5.63, "HSE06-D3(BJ)": 5.88}}, {"state": "the adsorbed complex", "is": "a minimum off the path, the lowest that was found with the gas whole, which may lie at another site", "energy_eV": -0.89, "lengths_Å": {"Se73–H74": 1.5, "Se73–Ga5": 2.61, "H75–As9": 2.43}, "stiff_vibrations_per_cm": [1943, 2013], "bonded_neighbours_Å": {"Ga5": "As17 2.44, As2 2.45, As3 2.45, Se73 2.61", "As9": "Ga11 2.41, Ga12 2.42, Ga21 2.48", "Se73": "H74 1.50, H75 1.50, Ga5 2.61", "H74": "Se73 1.50", "H75": "Se73 1.50"}, "bader_charges_e": {"Ga5": 0.74, "As9": -0.68, "Se73": 0.03, "H74": 0.01, "H75": 0.01, "sum over the atoms from the gas": 0.05}, "gap_eV": {"r²SCAN+rVV10": 1.77, "HSE06-D3(BJ)": 2.16}, "dipole_e_Å": 0.04}, {"state": "the path's start", "is": "a minimum", "energy_eV": -0.82, "lengths_Å": {"Se73–Ga5": 2.66, "H74–As2": 3.31, "Se73–H74": 1.47}}, {"state": "the saddle", "is": "a saddle", "energy_eV": -0.11, "lengths_Å": {"Se73–Ga5": 2.51, "H74–As2": 1.73, "Se73–H74": 1.94}, "angles_deg": {"H74–Se73–Ga5": 68, "Se73–H74–As2": 131}, "imaginary_wavenumber_per_cm": 732, "stiff_vibrations_per_cm": [2347], "bonded_neighbours_Å": {"As2": "H74 1.73, Ga4 2.41, Ga14 2.46, Ga5 2.46", "Ga5": "As17 2.41, As3 2.44, As2 2.46, Se73 2.51", "Se73": "H75 1.47, Ga5 2.51", "H74": "As2 1.73"}, "bader_charges_e": {"As2": -0.61, "Ga5": 0.79, "Se73": -0.19, "H74": 0.04, "sum over the atoms from the gas": -0.2}, "gap_eV": {"r²SCAN+rVV10": 1.78, "HSE06-D3(BJ)": 2.18}, "dipole_e_Å": -0.13}, {"state": "the path's end", "is": "a minimum", "energy_eV": -1.13, "lengths_Å": {"Se73–Ga5": 2.36, "H74–As2": 1.51, "Se73–H74": 4.23}, "stiff_vibrations_per_cm": [2187, 2303], "bonded_neighbours_Å": {"As2": "H74 1.51, Ga4 2.43, Ga14 2.46, Ga5 2.54", "Ga5": "Se73 2.36, As3 2.44, As17 2.46, As2 2.54", "Se73": "H75 1.47, Ga5 2.36", "H74": "As2 1.51"}, "bader_charges_e": {"As2": -0.29, "Ga5": 0.84, "Se73": -0.34, "H74": -0.2, "sum over the atoms from the gas": -0.61}, "gap_eV": {"r²SCAN+rVV10": 1.74, "HSE06-D3(BJ)": 2.16}, "dipole_e_Å": -0.26}]}, "structures": {"about": "Positions in Å of the reacting groups and the atoms that hold them, with the vacuum along +z. The slab is periodic in its plane, so two bonded atoms may be printed a cell apart. The minima and saddles are r²SCAN+rVV10's.", "the path's start": "As2 4.00 1.16 15.49; As3 7.98 1.15 15.49; Ga4 2.00 2.33 14.83; Ga5 5.99 2.51 15.05; Ga14 3.99 -0.04 13.35; As17 5.99 4.15 13.25; Se73 6.02 4.10 17.18; H74 4.91 3.35 17.79; H75 5.06 5.12 16.61", "the saddle": "As2 4.02 1.32 15.23; As3 7.99 1.15 15.48; Ga4 1.91 2.40 14.79; Ga5 6.10 2.64 15.08; Ga14 3.98 -0.18 13.29; As17 6.02 4.21 13.25; Se73 5.58 3.27 17.45; H74 4.48 1.79 16.83; H75 4.49 4.19 17.06", "the path's end": "As2 4.03 1.43 15.12; As3 8.00 1.09 15.51; Ga4 1.83 2.41 14.81; Ga5 6.21 2.72 15.33; Ga14 4.00 -0.12 13.20; As17 6.01 4.12 13.32; Se73 6.11 3.87 17.40; H74 3.85 0.48 16.28; H75 5.10 4.83 16.92"}, "run_times": ["relaxations with the learned potential PET-MAD and D3(BJ) (72 atoms): 32 s on 8 vCPUs (AMD EPYC).", "search for the step's paths with the learned potential PET-MAD and D3(BJ) (75 atoms): 736 s on 16 vCPUs (Intel Xeon).", "r²SCAN+rVV10 relaxation in our DFT code, with the learned potential PET-MAD choosing the steps, 4 runs (72 to 75 atoms): 54 to 152 s each on 16 vCPUs (AMD EPYC, Intel Xeon).", "r²SCAN+rVV10 single point in our DFT code, with a search for lower electronic states, 7 runs (72 to 75 atoms): 107 to 396 s each on 16 vCPUs (AMD EPYC, Intel Xeon).", "r²SCAN+rVV10 relaxation of a molecule in our DFT code, with the learned potential PET-MAD choosing the steps (3 atoms): 20 s on 8 vCPUs (AMD EPYC).", "r²SCAN+rVV10 single point of a molecule in our DFT code, with a search for lower electronic states (3 atoms): 17 s on 8 vCPUs (AMD EPYC).", "r²SCAN+rVV10 search for saddles and their ends in our DFT code, with the learned potential PET-MAD choosing the steps (75 atoms): 711 s on 16 vCPUs (Intel Xeon).", "rev-vdW-DF2 single point of a molecule in our DFT code, with a search for lower electronic states (3 atoms): 12 s on 8 vCPUs (AMD EPYC).", "RPBE single point of a molecule in our DFT code, with a search for lower electronic states (3 atoms): 6 s on 8 vCPUs (AMD EPYC).", "HSE06-D3(BJ) single point of a molecule in our DFT code, with a search for lower electronic states (3 atoms): 12 s on 8 vCPUs (AMD EPYC).", "ωB97M-V single point of a molecule in our DFT code, with a search for lower electronic states (3 atoms): 125 s on 8 vCPUs (Intel Xeon).", "rev-vdW-DF2 single point in our DFT code, with a search for lower electronic states (72 atoms): 115 s on 16 vCPUs (Intel Xeon).", "RPBE single point in our DFT code, with a search for lower electronic states (72 atoms): 56 s on 16 vCPUs (AMD EPYC).", "HSE06-D3(BJ) single point in our DFT code, with a search for lower electronic states (72 atoms): 862 s on 16 vCPUs (Intel Xeon).", "ωB97M-V single point in our DFT code, with a search for lower electronic states (72 atoms): 2,926 s on 16 vCPUs (AMD EPYC).", "rev-vdW-DF2 single points on 3 structures in our DFT code, with a search for lower electronic states (75 atoms): 477 s on 16 vCPUs (Intel Xeon).", "RPBE single points on 3 structures in our DFT code, with a search for lower electronic states (75 atoms): 600 s on 16 vCPUs (Intel Xeon).", "HSE06-D3(BJ) single points on 3 structures in our DFT code, with a search for lower electronic states (75 atoms): 69 s on one H100.", "ωB97M-V single points on 3 structures in our DFT code, with a search for lower electronic states (75 atoms): 174 s on one H100.", "r²SCAN+rVV10 force constants by finite differences in our DFT code, 4 runs (72 to 75 atoms): 800 to 3,299 s each on 16 vCPUs (Intel Xeon).", "r²SCAN+rVV10 force constants by finite differences in our DFT code (3 atoms): 35 s on 8 vCPUs (AMD EPYC)."]}